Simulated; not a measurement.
{"formula": "Tl3YPu2Se6", "space_group": "C2/m", "property": "refractive index and optical absorption", "method": {"name": "r²SCAN+rVV10 by independent particles, moved to HSE06's gap, without excitons, local fields, phonons or spin–orbit coupling", "program": "dft", "known_error": "We have no test on magnets, and in our tests on 54 other crystals with direct gaps over 1.2 eV, it missed the refractive index measured below the gap by 3% on average."}, "notes": ["Spin–orbit coupling, which is left out, splits a partly filled f shell, and may change the gap and this spectrum markedly.", "The onsets share the error of HSE06's gap. We have no test on such magnets, and in our tests on four magnetic dioxides of actinides HSE06 missed the measured gap by 0.3 eV on average.", "The remaining notes are on the crystal's structure and ground state.", "A partly filled 5f shell has several states in r²SCAN, and a calculation can end in one that is up to 0.1 eV per atom above the lowest, with another gap and another ranking of the magnetic orders.", "r²SCAN puts the filled 5f levels of plutonium too high and the empty ones too low, so the real gap may be much wider than r²SCAN's.", "With spin–orbit coupling a gap in r²SCAN+rVV10 is usually too narrow, so it needn't be nearer the real one than the gap without.", "r²SCAN+rVV10 can choose the wrong magnetic order, or give one to a crystal that really has none."], "caution": "Some of these results are doubtful; see the notes after them.", "structure": {"cell": {"a": 7.279, "b": 12.725, "c": 8.015, "beta": 107.89}, "sites": [["Tl", "2a", 0, 0, 0], ["Tl", "4g", 0, 0.3318, 0], ["Y", "2d", 0, 0.5, 0.5], ["Pu", "4h", 0, 0.1665, 0.5], ["Se", "4i", 0.2411, 0, 0.7088], ["Se", "8j", 0.2332, 0.3362, 0.7075]], "relaxed_in": "r²SCAN+rVV10", "starting_structure": "a calculated one from the Alexandria database"}, "values": {"refractive_index_at_long_wavelengths": 2.64, "electronic_permittivity": 6.99, "refractive_index_at_589_nm": 2.95, "refractive_index_at_589_nm_by_polarisation": {"nearly perpendicular to the ab plane": 2.83, "along b": 3.0, "at 9° from a": 3.02}, "birefringence_at_long_wavelengths": 0.037, "birefringence_at_589_nm": 0.185, "abbe_number": null, "onset_of_direct_absorption_at_1_per_μm_eV": 2.1, "onset_above_band_gap_eV": 0.12, "onset_of_direct_absorption_at_10_per_μm_eV": 3.21, "direct_absorption_at_589_nm_per_μm": 1.1, "efficiency_of_an_ideal_solar_cell_0.5_μm_thick_by_direct_absorption_percent": 18.1}, "ground_state": {"method": "r²SCAN+rVV10", "program": "dft", "energy_above_hull_meV_per_atom": 0, "magnetic_order": "antiferromagnetic", "kind_of_order_is_decided_in_this_method": false}, "notes_on_the_results": {"notes": ["Every transition is moved up by 1.14 eV, which makes the least direct gap 1.98 eV, as in HSE06. That is also its band gap.", "The transition across r²SCAN+rVV10's least direct gap is forbidden or nearly so: its Kane energy 2|p|²/m is under 0.01 eV. The first transition at that point whose mean Kane energy is 1 eV or more lies 1.56 eV higher.", "Some polarisation reaches 1 per μm at 2.06 eV, and at 2.19 eV all of them do, a spread of 0.13 eV. The first polarisation lies nearly perpendicular to the bc plane and the last at 28° from c, 54° apart.", "Up to 9 eV, the mean ε₂, smoothed by 0.1 eV, has peaks of 0.63 at 2.2 eV and 14 at 5.6 eV.", "Light of 589 nm lies above the direct gap, so the index there is the real part of a complex one, which we haven't tested and which can change fast with the wavelength. The mean index rises by 0.1338 from 656 to 486 nm, for an Abbe number of 14.6, which doesn't count, since the crystal absorbs at or near those wavelengths.", "Sunlight (AM1.5G) offers 15.0 mA/cm² above the band gap of 1.98 eV, of which a film 500 nm thick on a mirror, with no reflection at its front, absorbs 11.7. With only the radiative loss of a perfect absorber with that gap, a film's efficiency would be 18.1%. That is as uncertain as the absorption near the edge.", "The shift exceeds the gap that it corrects, so the strength of the absorption near the edge is uncertain. Where that absorption is strong, the index is uncertain too, even at long wavelengths. In a magnet one shift for all transitions is crude, and those within an ion's own shell, which colour many such crystals, are missing. With Tl and Pu, spin–orbit coupling could lower the edge by anything from almost nothing to about 1.2 eV, and no value from this spectrum is corrected for that. If p, d or f levels of Tl and Pu form a band edge, spin–orbit coupling mixes them, which can brighten a weak or forbidden transition, though not one that parity forbids, and can shrink the spread between polarisations. r²SCAN+rVV10 misplaces the f levels of Pu, so the transitions from or to them are unreliable.", "The remaining notes are on the crystal's structure and ground state.", "The ground state's moments on plutonium are the spins alone, without the orbital moments that spin–orbit coupling brings. The real moments on plutonium, and their order, may be quite different, or they may vanish.", "The ground state's band edges weren't searched for again with spin–orbit coupling, so its gap with that may be too wide."]}, "run_times": {"this_property": ["HSE06 single point with band energies, 2 runs (24 atoms, 12 k-points, bands at 3 k-points, spin-polarised): 21 to 36 min each on 32 vCPUs (Intel Xeon).", "PBEsol+U single point, 2 runs (24 atoms, 4 k-points, spin-polarised): 47 s to 2.4 min each on 4 vCPUs (Intel Xeon).", "PBEsol+U search for the lowest filling of the orbitals (24 atoms, 4 k-points, spin-polarised, light settings): 13 min on 4 vCPUs (Intel Xeon).", "r²SCAN+rVV10 single point with independent-particle optics, 2 runs (24 atoms, 72 k-points, spin-polarised): 81 s (1 k-point for the optics, 96 empty bands) and 51 min (182 empty bands, k·p interpolation between the k-points) on 16 vCPUs (AMD EPYC).", "Together these used 46 vCPU-hours."]}}